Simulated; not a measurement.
{"formula": "YbPO4", "space_group": "I4_1/a", "property": "a calculation that gave no result", "of": {"calculation": "a calculation of field gradients", "settings": {"element": "O", "spin_orbit": false}}, "method": {"name": "a calculation of field gradients, for the crystal as relaxed in r²SCAN", "program": "dft"}, "notes": ["The remaining notes are on the crystal's structure and ground state.", "A real form can lie above another if it is made at high pressure or temperature. DFT can also misrank two forms, as r²SCAN puts rutile above anatase, and hcp Co above bcc.", "r²SCAN binds trivalent Yb too weakly, by about 0.6 eV for each Yb atom beyond its usual error, and divalent YbCl₂ by 0.4, in our tests against measurement. It also puts Yb's filled 4f levels too high, which narrows the gap of a compound of divalent Yb or closes it.", "Beside the open 4f shell of trivalent Ce, Eu or Yb, the gap in r²SCAN usually opens at the 4f levels, and was 4 to 8 times too narrow in our tests on five oxides.", "With spin–orbit coupling a gap in r²SCAN is usually too narrow, so it needn't be nearer the real one than the gap without.", "r²SCAN can choose the wrong magnetic order, or give one to a crystal that really has none."], "caution": "The crystal's structure or ground state is in some doubt; see the notes after the results.", "structure": {"origin_choice": 2, "cell": {"a": 4.781, "c": 11.015}, "sites": [["Yb", "4a", 0, 0.25, 0.125], ["P", "4b", 0, 0.25, 0.625], ["O", "16f", 0.1278, 0.0076, 0.6998]], "relaxed_in": "r²SCAN", "starting_structure": "a calculated one from the Materials Project"}, "ground_state": {"method": "r²SCAN", "program": "dft", "energy_above_hull_meV_per_atom": 66, "magnetic_order": "ferromagnetic", "kind_of_order_is_decided_in_this_method": false}, "notes_on_the_results": {"notes": ["The electrons settled in another state when they were calculated again.", "The remaining notes are on the crystal's structure and ground state.", "The crystal lies 66 meV per atom above another structure of this formula, a measured one (COD 9001660) in space group I4_1/amd.", "The magnetic order is undecided, since the lowest states are too close to rank with confidence.", "The gap depends on the order: in r²SCAN and on the same k-points, another state, with opposed spins and no net moment, has a gap that is 0.06 eV wider."]}, "run_times": {"this_calculation": ["r²SCAN single point with electric field gradients, 2 runs (12 atoms, 288 k-points, spin-polarised): 44 to 55 s each on 4 vCPUs (AMD EPYC)."]}}